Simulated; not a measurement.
{"formula": "Pt3Cu2Zn4", "space_group": "C2/m", "property": "orbital make-up of the electronic states", "method": {"name": "r²SCAN, with Löwdin's projections of the states", "program": "our DFT code", "known_error": "In our tests on 61 crystals, our DFT code and VASP agreed within 0.05 eV on a centre and 1 point on a share nine times in ten, but another choice of orbitals often changes a share by 10 to 60% of itself, and typically moves a centre by 0.1 eV, or by 0.3 for an early metal's d and 0.7 for a metal's p."}, "notes": ["Our DFT code projects the states on free atoms' orbitals, made orthogonal by Löwdin's method, and our own script averages over energy, so counts and shares are approximate.", "A shell's centre is the mean energy of the middle 80% of its filled states, over all its element's atoms, and its marks are the means around their 10% and 90% points. Its count includes its share of the bonds, so a formally empty shell has one too.", "In our tests against measurement (in arXiv:1505.05245 and arXiv:2007.11150), r²SCAN put the d states of Zn and Cd 1.6 to 3.2 eV too high.", "Energies are from the Fermi level, and states are counted down to −12 eV, or −17 for Zn 3d. A shell may have gaps between its marks, so its centre is a mean and needn't be a level. Weight in a distant band can pull a mark far out, and the centre too.", "Densities of states are of both spins, and are converged to about 5%, except beside narrow peaks and in dips. Those at the Fermi level are averaged over about 0.1 eV, so beside a steep edge they take in its tail.", "These states are calculated without spin–orbit coupling, which would split Pt 5d."], "caution": "Some of these results are doubtful; see the notes after them.", "structure": {"cell": {"a": 8.304, "b": 3.844, "c": 8.018, "beta": 105.49}, "sites": [["Pt", "2a", 0, 0, 0], ["Pt", "4i", 0.3304, 0, 0.422], ["Cu", "4i", 0.3361, 0, 0.7814], ["Zn", "4i", 0.0081, 0, 0.3368], ["Zn", "4i", 0.334, 0, 0.1063]], "relaxed_in": "r²SCAN", "starting_structure": "a calculated one from the Alexandria database"}, "values": {"filled_shells": {"Pt 5d": {"electrons_per_atom": 9.3, "centre_eV": -3.37, "lower_mark_eV": -5.9, "upper_mark_eV": -1.4}, "Cu 3d": {"electrons_per_atom": 9.8, "centre_eV": -2.96, "lower_mark_eV": -4.4, "upper_mark_eV": -1.9}, "Zn 3d": {"electrons_per_atom": 10.0, "centre_eV": -7.53, "lower_mark_eV": -8.0, "upper_mark_eV": -6.6}}, "states_at_the_fermi_level_per_eV_per_atom": 0.29, "mean_states_per_eV_per_atom_in_ranges_from_the_fermi_level": {"−1.5 to 0 eV": 0.45, "−0.3 to 0 eV": 0.31, "0 to 0.3 eV": 0.28, "0 to 1.5 eV": 0.27}, "shares_at_the_fermi_level_percent": {"Pt 5d": 28, "Cu 3d": 7, "Zn 3d": 1, "the rest": 63}, "states_at_the_fermi_level_per_eV_per_atom_of_its_element": {"Pt 5d": 0.25, "Cu 3d": 0.098, "Zn 3d": 0.009}}, "ground_state": {"method": "r²SCAN", "program": "our DFT code", "energy_above_hull_meV_per_atom": 61, "magnetic_order": "none"}, "notes_on_the_results": {"notes": ["Within 1.5 eV of the Fermi level the density of states, per eV and atom and averaged over about 0.1 eV, is highest (0.76) at the lower end of that range. Within 1.5 eV of the Fermi level it is lowest (0.25) at +0.60 eV.", "The rest of the states lies in shells that aren't named, such as most elements' outer s, or in no orbital, as between the atoms. At the Fermi level it is so large that the named shells are a poor description. Most metals' empty p shells aren't projected on, so their neighbours' counts and shares take in part of that weight."]}, "run_times": {"this_property": ["Our DFT code, r²SCAN single point with density of states (9 atoms, 500 k-points, 3,249-point k-mesh for the density of states): 56 s on 16 vCPUs (AMD EPYC)."]}}